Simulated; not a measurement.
{"formula": "C10H14Cl3NO5", "space_group": "P2_1", "property": "effective masses", "method": {"name": "r²SCAN+rVV10 without spin–orbit coupling or phonons, as the bare bands' conductivity masses, averaged over each edge's carriers at 300 K", "program": "The DFT code and BoltzTraP2 26.3.1"}, "notes": ["A carrier's mass is the harmonic mean over directions.", "The distance to the next band is the least at one k-point, among the states within 0.1 eV of the edge.", "A density-of-states mass gives the effective density of states at 300 K, and can lie under the conductivity mass where a band isn't parabolic.", "Values are capped at 50 mₑ. A heavier mass is only rough, and the interpolation's noise can make it far too light.", "Coordinates of k are in the reciprocal axes of the conventional cell.", "The remaining notes are on the crystal's structure and ground state.", "In a crystal of molecules, the gap in r²SCAN+rVV10 was typically 35 to 45% narrower than by G₀W₀ in our tests."], "values": {"electron_mass_mₑ": 8.7, "electron_masses_by_direction_mₑ": {"at 2° from a": 5.6, "along b": 9.7, "at 2° from the normal to the ab plane": 16}, "electron_density_of_states_mass_mₑ": 6.1, "effective_density_of_conduction_states_at_300_K_per_cm3": 3.8e+20, "conduction_bottom_at": "zone-boundary point k = (0.5, 0, 0)", "distance_to_the_next_conduction_band_eV": 0.0, "hole_mass_mₑ": 13, "hole_masses_by_direction_mₑ": {"along a": 5.3, "along b": 31, "normal to the ab plane": "over 50"}, "hole_density_of_states_mass_mₑ": 13, "effective_density_of_valence_states_at_300_K_per_cm3": 1.2e+21, "valence_top_at": "zone-boundary point k = (0.5, 0, 0)", "distance_to_the_next_valence_band_eV": 0.0}, "structure": {"cell": {"a": 5.78, "b": 12.593, "c": 9.347, "beta": 104.82}, "sites": [["C", "2a", 0.0251, 0, 0.2466], ["C", "2a", 0.2656, 0.6899, 0.3345], ["C", "2a", 0.2783, 0.5132, 0.218], ["C", "2a", 0.3136, 0.2604, 0.5665], ["C", "2a", 0.3204, 0.5749, 0.3638], ["C", "2a", 0.3421, 0.8802, 0.3239], ["C", "2a", 0.4144, 0.8935, 0.7641], ["C", "2a", 0.4239, 0.7699, 0.363], ["C", "2a", 0.4215, 0.7941, 0.8686], ["C", "2a", 0.4353, 0.5491, 0.1194], ["H", "2a", 0.0782, 0.0294, 0.15], ["H", "2a", 0.1006, 0.0505, 0.3418], ["H", "2a", 0.0871, 0.5137, 0.1625], ["H", "2a", 0.0787, 0.7075, 0.2835], ["H", "2a", 0.0918, 0.9224, 0.6216], ["H", "2a", 0.1682, 0.4965, 0.7736], ["H", "2a", 0.2115, 0.3045, 0.6303], ["H", "2a", 0.2141, 0.8059, 0.5916], ["H", "2a", 0.2688, 0.4984, 0.5329], ["H", "2a", 0.2515, 0.1785, 0.5568], ["H", "2a", 0.272, 0.2961, 0.4559], ["H", "2a", 0.3519, 0.5352, 0.0026], ["H", "2a", 0.4913, 0.6317, 0.1361], ["H", "2a", 0.5062, 0.5626, 0.4255], ["O", "2a", 0.1058, 0.8923, 0.2778], ["O", "2a", 0.1651, 0.5333, 0.4469], ["O", "2a", 0.348, 0.4047, 0.2476], ["O", "2a", 0.3553, 0.9843, 0.8329], ["O", "2a", 0.4793, 0.9551, 0.3308], ["N", "2a", 0.246, 0.8822, 0.625], ["Cl", "2a", 0.1381, 0.7777, 0.9063], ["Cl", "2a", 0.3567, 0.3134, 0.9609], ["Cl", "2a", 0.4944, 0.6779, 0.78]], "relaxed_in": "r²SCAN+rVV10", "starting_structure": "a measured one from the Crystallography Open Database"}, "ground_state": {"method": "r²SCAN+rVV10", "program": "dft", "energy_above_hull_meV_per_atom": 300, "magnetic_order": "none"}, "notes_on_the_results": {"notes": ["Holes, whose edge lies at the zone-boundary point k = (0.5, 0, 0): 5.33 mₑ along a, 31.0 along b and 200 normal to the ab plane, with a harmonic mean of 13.3. Their density-of-states mass, with all bands and valleys, is 13.2 mₑ. At the edge's own wavevector, the next band lies 0.02 eV lower. Among the states within 0.1 eV of the edge, that vertical distance falls to zero."], "on_the_method": {"known_error": "We have no test on crystals of molecules or on bands as narrow as its electrons' and holes', whose masses depend strongly on the functional, and whose real carriers often hop as small polarons."}}, "run_times": {"this_property": ["r²SCAN+rVV10 single point with band energies, 5 runs (66 atoms, 20 k-points): from 22 s (bands at 1 k-point) to 6.0 min (bands at 320 k-points) on 16 vCPUs, summing to 13 min.", "BoltzTraP2, band interpolation and Boltzmann transport (66 atoms, 7 bands, 136 irreducible k-points): 4 s on 4 vCPUs (AMD EPYC).", "Together these used 3.4 vCPU-hours."]}}